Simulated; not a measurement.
{"title": "Ligand swap with a co-reactant, on α-cristobalite SiO₂(101) with 4.9 single silanols per nm²: first Sb(OEt)₃ binds at O–H and loses OEt as EtOH; and in this step Sb(SiMe₃)₃ binds to the grafted group, whose OEt leaves with one SiMe₃", "sort": "ligand swap with a co-reactant", "process": "Steps of this sort occur in a co-reactant's half-cycle of atomic layer deposition. These molecules and this surface are one of many combinations that were calculated for comparison, and need not be a working process.", "equation": "O–Sb(OEt)₂* + Sb(SiMe₃)₃ → O–Sb(OEt)(Sb(SiMe₃)₂)* + SiMe₃(OEt)", "notation": "A star marks what is bound to the surface. The atoms before a grafted atom count the surface's hydrogens that its ligands have taken, and it may be bonded to more. OEt is ethoxo and SiMe₃ is trimethylsilyl.", "surface": "α-cristobalite SiO₂(101) with 4.9 single silanols per nm², carrying the product of O–H* + Sb(OEt)₃ → O–Sb(OEt)₂* + EtOH. Its Sb atom is bonded to one O of the face's own", "molecules": ["Sb(OEt)₃, triethoxoantimony", "Sb(SiMe₃)₃, tris(trimethylsilyl)antimony"], "series": [{"series": "on α-cristobalite SiO₂(101) with 4.9 single silanols per nm²: first M(OEt)₃ binds at O–H and loses OEt as EtOH; and in this step Sb(SiMe₃)₃ binds to the grafted group, whose OEt leaves with one SiMe₃", "what_changes": "the central atom M", "here": "Sb"}, {"series": "on α-cristobalite SiO₂(101) with 4.9 single silanols per nm²: first SbL₃ binds at O–H and loses L as HL; and in this step Sb(SiMe₃)₃ binds to the grafted group, whose L leaves with one SiMe₃", "what_changes": "the ligand L", "here": "OEt"}, {"series": "on α-cristobalite SiO₂(101) with 4.9 single silanols per nm²: first Sb(OEt)₃ binds at O–H and loses OEt as EtOH; and in this step a molecule binds to the grafted group, whose OEt leaves with one SiMe₃", "what_changes": "the molecule", "here": "Sb(SiMe₃)₃"}], "method": {"slab": "The slab was cut from the bulk crystal, with two sheets of tetrahedra. Its lowest layers are held at the bulk's places, and their cut bonds are capped with H. Its top was annealed with the learned potential PET-MAD-S 1.6, and r²SCAN+rVV10 then chose among several forms. The cell has r²SCAN+rVV10's own lattice constants. For this record DFT relaxed all but the 40 held atoms of the slab's 128 (Si₃₂SbC₄H₂₅O₆₆), in a periodic cell of 12.86 by 12.86 Å at 99° (1.63 nm²) that is 30 Å high.", "dft": "Plane-wave PAW DFT in our DFT code, with a cutoff of 540 eV (around which the plane waves fade out), the Γ point alone, Gaussian smearing of 0.01 eV and a dipole correction. Each gas is one molecule in a box, at the same cutoff. Structures were converged on r²SCAN+rVV10's own forces, to 0.03 eV/Å unless a doubt says otherwise, by our optimiser, in which a learned potential only chooses the next point. Each energy is then a single point with a search for lower electronic states, magnetic ones included. The values in HSE06-D3(BJ), rev-vdW-DF2, RPBE and ωB97M-V are such single points on r²SCAN+rVV10's structures, and not those methods' own minima or saddles. RPBE has no dispersion term, so can put a state that dispersion binds, as it does a large adsorbed molecule, far too high.", "search": "Paths were searched with the potential PET-MAD (PET-MAD-S 1.6, learned from r²SCAN without spin), with D3(BJ) added. From 2 choices of reacting atoms it relaxed 224 poses with the bonds half made, tried to climb from 36 of them to saddles, and drove the bonds from 20 other starts, and found 33 paths, repeats included. A second learned potential made 159 further searches for saddles and relaxed 200 poses of the adsorbed gas. 4 of the lowest paths were then tried in DFT. The record gives one that runs downhill from the gas if there is one, and otherwise the lowest, preferring those without side reactions. Each saddle has a negative curvature in DFT, and was followed down on both sides. A lower path, or another reaction altogether, may exist. Any barrier between the gas and the path's start wasn't searched for in DFT.", "zero_point_terms": "They are harmonic, from the vibrations of 12 atoms at and around the reacting bonds, with all the others held. Each is for r²SCAN+rVV10's own states, and needn't suit a method whose value is between others. None is given for a value whose free molecule isn't wholly among those atoms. ", "warnings": "The optimiser's points go through the program's interface for dynamics, which can warn of a trajectory's energy whenever the search jumps to an unrelated structure. A real change of electronic state at a given structure shows against its single point, and is then listed as a doubt."}, "known_errors": ["This sort of step hasn't been checked against measurements. Where 17 of our saddles' energies from the gas were set against experiments, mostly for small molecules on silicon and metals, r²SCAN+rVV10 was off by 0.38 eV on average (70% of their mean size), and too low in 16. On the same structures the error was 0.30 eV (55%) in rev-vdW-DF2, 0.28 eV (51%) in RPBE.", "In 97 random steps of this kind, searched with one potential, a second search with twice the tries found a path more than 0.1 eV lower, or one with no barrier, in 16, where barriers averaged 0.9 eV. Three slower ones hadn't ended, and neither search can find a mechanism that wasn't among its routes.", "On our structures, mostly of non-metals, VASP's single points repeated 133 of r²SCAN+rVV10's barriers to 0.008 eV on average (1% of their mean size), and 159 reaction energies to 0.012 eV (1%). A finer k-mesh moved such values by under 0.01 eV on average (under 1%), and by 0.17 eV at most.", "Energies are electronic ones, extrapolated to no smearing, with no zero-point, thermal or entropy terms and no spin–orbit coupling. They hold for this slab and coverage, and the slab's size wasn't varied for this case."], "doubts": ["Some of these results are doubtful; see the notes after them."], "reacting_bonds": {"site_and_mechanism": "through a ring of four atoms", "bonds_to_form": ["Sb112–Sb129", "Si131–O123"], "bonds_to_break": ["Sb129–Si131"], "bonds_free_to_break_or_stay": ["Sb112–O123"]}, "outcome": "One saddle was found on the path.", "values": [{"quantity": "barrier", "definition": "The energy of the saddle less that of the adsorbed complex. The path itself starts 0.09 eV above the latter, and no barrier between those two was calculated.", "eV": {"r²SCAN+rVV10": 1.25, "HSE06-D3(BJ)": 1.36, "rev-vdW-DF2": 1.2, "RPBE": 1.52, "ωB97M-V": 1.41}, "agreement": "The slab's 4 methods with dispersion span 0.21 eV, or 17% of r²SCAN+rVV10's value.", "zero_point_term_to_add_eV": {"r²SCAN+rVV10": -0.02}}, {"quantity": "saddle's energy from the gas", "definition": "The energy of the saddle less that of the reactants apart. It's negative where the saddle lies below the gas's level.", "eV": {"r²SCAN+rVV10": 0.36, "HSE06-D3(BJ)": 0.28, "rev-vdW-DF2": 0.42, "RPBE": 2.19, "ωB97M-V": 0.43}, "agreement": "The slab's 4 methods with dispersion agree on the sign, and span 0.15 eV, or 42% of r²SCAN+rVV10's value. RPBE, without dispersion, has the same sign as r²SCAN+rVV10."}, {"quantity": "reverse barrier", "definition": "The energy of the saddle less that of the path's end.", "eV": {"r²SCAN+rVV10": 0.95, "HSE06-D3(BJ)": 0.94, "rev-vdW-DF2": 0.92, "RPBE": 0.92, "ωB97M-V": 0.95}, "agreement": "The slab's 4 methods with dispersion span 0.03 eV, or 3% of r²SCAN+rVV10's value.", "zero_point_term_to_add_eV": {"r²SCAN+rVV10": -0.02}}, {"quantity": "largest rise", "definition": "Each method's own largest rise from one state to a later one, between the reactants and the products, among the states that it calculated. In r²SCAN+rVV10 it's from the adsorbed complex to the saddle.", "eV": {"r²SCAN+rVV10": 1.25, "HSE06-D3(BJ)": 1.36, "rev-vdW-DF2": 1.2, "RPBE": 2.19, "ωB97M-V": 1.41}, "agreement": "The slab's 4 methods with dispersion span 0.21 eV, or 17% of r²SCAN+rVV10's value.", "zero_point_term_to_add_eV": {"r²SCAN+rVV10": -0.02}}, {"quantity": "adsorption energy", "definition": "The energy of the adsorbed complex less that of the reactants apart. It's negative where the gas binds, before it reacts. Only places near the reacting sites were searched.", "eV": {"r²SCAN+rVV10": -0.89, "HSE06-D3(BJ)": -1.08, "rev-vdW-DF2": -0.78, "RPBE": 0.67, "ωB97M-V": -0.98}, "agreement": "The slab's 4 methods with dispersion agree on the sign, and span 0.30 eV, or 34% of r²SCAN+rVV10's value. RPBE, without dispersion, has the opposite sign to r²SCAN+rVV10."}, {"quantity": "reaction energy", "definition": "The energy of the products apart less that of the reactants apart. It's negative where the step releases energy. The surface after was relaxed from this path's end, and may not be in its lowest form.", "eV": {"r²SCAN+rVV10": -0.74, "HSE06-D3(BJ)": -0.87, "rev-vdW-DF2": -0.67, "RPBE": -0.38, "ωB97M-V": -0.78}, "agreement": "The slab's 4 methods with dispersion agree on the sign, and span 0.20 eV, or 27% of r²SCAN+rVV10's value. RPBE, without dispersion, has the same sign as r²SCAN+rVV10."}, {"quantity": "reaction energy to the lowest product found", "definition": "The same equation's energy, to the lowest product of a separate search over sites and conformers, which a learned potential proposed and DFT relaxed. No path to that product was calculated. This case's series take this value. Its route or site, before it relaxed: through a ring of four atoms. In it Sb112 is bonded to O98, O115 and Sb129; Sb129 is bonded to Si144, Si157 and Sb112.", "eV": {"r²SCAN+rVV10": -1.07, "HSE06-D3(BJ)": -1.2, "rev-vdW-DF2": -1.0, "RPBE": -0.7, "ωB97M-V": -1.1}, "agreement": "The slab's 4 methods with dispersion agree on the sign, and span 0.20 eV, or 19% of r²SCAN+rVV10's value. RPBE, without dispersion, has the same sign as r²SCAN+rVV10."}, {"quantity": "reaction energy before anything leaves", "definition": "The energy of the path's end less that of the reactants apart.", "eV": {"r²SCAN+rVV10": -0.59, "HSE06-D3(BJ)": -0.65, "rev-vdW-DF2": -0.5, "RPBE": 1.26, "ωB97M-V": -0.52}, "agreement": "The slab's 4 methods with dispersion agree on the sign, and span 0.15 eV, or 25% of r²SCAN+rVV10's value. RPBE, without dispersion, has the opposite sign to r²SCAN+rVV10."}, {"quantity": "desorption energy of what leaves", "definition": "The energy of the products apart less that of the path's end. It includes the surface's relaxation afterwards, and no barrier to it was searched for.", "eV": {"r²SCAN+rVV10": -0.15, "HSE06-D3(BJ)": -0.22, "rev-vdW-DF2": -0.17, "RPBE": -1.64, "ωB97M-V": -0.26}, "agreement": "The slab's 4 methods with dispersion agree on the sign, and span 0.11 eV, or 73% of r²SCAN+rVV10's value. RPBE, without dispersion, has the same sign as r²SCAN+rVV10."}], "notes": ["No rate is given, since the barrier or the vibrations that were calculated don't support one."], "states": {"about": "All of these are r²SCAN+rVV10's, unless a key names another method. An atom's number is its place in the cell, and a bonded neighbour is any atom within about 1.3 times the sum of the covalent radii, which at a saddle can be a mere contact. Energies count from the surface before the step, with any arriving gas far away. An imaginary wavenumber is from DFT's curvature along a direction that the optimiser's model gave, so its size is a lower limit. A slab's gap and edges are those of the whole thin slab at its k-points, surface states and underside included, so they aren't the material's own. Where a molecule has no bound empty level, its LUMO is a state of its box. The dipole is the whole cell's, and is positive where its positive end is on top.", "in_order": [{"state": "the surface before the step", "is": "a minimum", "lengths_Å": {"Sb112–O123": 1.94}, "bonded_neighbours_Å": {"Sb112": "O123 1.94, O98 1.95, O115 1.98", "O123": "C122 1.43, Sb112 1.94"}, "bader_charges_e": {"Sb112": 1.97, "O123": -1.19}, "gap_eV": {"r²SCAN+rVV10": 5.04, "HSE06-D3(BJ)": 6.09}, "band_edges_from_the_vacuum_eV": {"r²SCAN+rVV10": {"highest_filled": -6.73, "lowest_empty": -1.69}, "HSE06-D3(BJ)": {"highest_filled": -7.54, "lowest_empty": -1.44}}, "dipole_e_Å": 0.18}, {"state": "the arriving gas", "is": "a molecule of Si₃SbC₉H₂₇", "lengths_Å": {"Sb129–Si131": 2.58}, "bonded_neighbours_Å": {"Sb129": "Si131 2.58, Si157 2.58, Si144 2.58", "Si131": "C132 1.88, C130 1.88, C133 1.88, Sb129 2.58"}, "bader_charges_e": {"Sb129": -0.41, "Si131": 2.31}, "homo_lumo_gap_eV": {"r²SCAN+rVV10": 4.91, "HSE06-D3(BJ)": 4.94}}, {"state": "the adsorbed complex", "is": "a minimum off the path, the lowest that was found with the gas whole, which may lie at another site", "energy_eV": -0.89, "lengths_Å": {"Sb129–Si131": 2.57, "Sb129–H101": 2.71, "Sb129–Sb112": 4.08}, "bonded_neighbours_Å": {"H101": "O97 0.97", "Sb112": "O123 1.95, O98 1.96, O115 1.99", "Sb129": "Si157 2.57, Si144 2.57, Si131 2.57", "Si131": "C133 1.87, C130 1.87, C132 1.88, Sb129 2.57"}, "bader_charges_e": {"H101": 0.6, "Sb112": 1.97, "Sb129": -0.55, "Si131": 2.37, "sum over the atoms from the gas": 0.07}, "gap_eV": {"r²SCAN+rVV10": 3.68, "HSE06-D3(BJ)": 4.31}, "dipole_e_Å": 0.52}, {"state": "the path's start", "is": "a minimum", "energy_eV": -0.8, "lengths_Å": {"Sb112–Sb129": 3.7, "Si131–O123": 3.7, "Sb129–Si131": 2.59, "Sb112–O123": 1.95}}, {"state": "the saddle", "is": "a saddle", "energy_eV": 0.36, "lengths_Å": {"Sb112–Sb129": 3.07, "Si131–O123": 1.88, "Sb129–Si131": 3.13, "Sb112–O123": 2.12}, "angles_deg": {"Si131–Sb129–Sb112": 66, "O123–Sb112–Sb129": 70, "Sb129–Si131–O123": 70, "Sb112–O123–Si131": 114}, "imaginary_wavenumber_per_cm": 73, "bonded_neighbours_Å": {"Sb112": "O98 1.96, O115 2.04, O123 2.12, Sb129 3.07", "O123": "C122 1.46, Si131 1.88, Sb112 2.12", "Sb129": "Si157 2.56, Si144 2.56, Si131 3.13, Sb112 3.07", "Si131": "C130 1.87, C132 1.89, C133 1.90, O123 1.88, Sb129 3.13"}, "bader_charges_e": {"Sb112": 1.82, "O123": -1.34, "Sb129": -0.56, "Si131": 2.76}, "gap_eV": {"r²SCAN+rVV10": 2.32, "HSE06-D3(BJ)": 2.81}, "dipole_e_Å": 0.33}, {"state": "the path's end", "is": "a minimum", "energy_eV": -0.59, "lengths_Å": {"Sb112–Sb129": 2.96, "Si131–O123": 1.69, "Sb129–Si131": 4.93, "Sb112–O123": 2.41}, "bonded_neighbours_Å": {"Sb112": "O98 1.96, O115 2.09, O123 2.41, Sb129 2.96", "O123": "C122 1.45, Si131 1.69, Sb112 2.41", "Sb129": "Si144 2.56, Si157 2.57, Sb112 2.96", "Si131": "O123 1.69, C132 1.86, C133 1.86, C130 1.86"}, "bader_charges_e": {"Sb112": 1.61, "O123": -1.39, "Sb129": -0.5, "Si131": 3.03}, "gap_eV": {"r²SCAN+rVV10": 1.88, "HSE06-D3(BJ)": 2.36}, "dipole_e_Å": 0.63}, {"state": "the surface after the step", "is": "a minimum", "lengths_Å": {"Sb112–Sb129": 2.82}, "bonded_neighbours_Å": {"Sb112": "O115 1.98, O98 1.99, Sb129 2.82", "Sb129": "Si157 2.59, Si144 2.60, Sb112 2.82"}, "bader_charges_e": {"Sb112": 1.27, "Sb129": -0.27}, "gap_eV": {"r²SCAN+rVV10": 3.58, "HSE06-D3(BJ)": 4.16}, "band_edges_from_the_vacuum_eV": {"r²SCAN+rVV10": {"highest_filled": -5.24, "lowest_empty": -1.65}, "HSE06-D3(BJ)": {"highest_filled": -5.55, "lowest_empty": -1.39}}, "dipole_e_Å": 0.46}, {"state": "the leaving gas", "is": "a molecule of SiC₅H₁₄O", "lengths_Å": {"Si131–O123": 1.65}, "bonded_neighbours_Å": {"O123": "C122 1.42, Si131 1.65", "Si131": "O123 1.65, C132 1.86, C130 1.87, C133 1.87"}, "bader_charges_e": {"O123": -1.42, "Si131": 3.05}, "homo_lumo_gap_eV": {"r²SCAN+rVV10": 6.22, "HSE06-D3(BJ)": 6.65}}]}, "structures": {"about": "Positions in Å of the reacting groups and the atoms that hold them, with the vacuum along +z. The slab is periodic in its plane, so two bonded atoms may be printed a cell apart. The minima and saddles are r²SCAN+rVV10's.", "the path's start": "O98 1.22 11.28 13.89; Sb112 2.17 11.23 15.60; O115 2.55 13.18 15.37; C121 -1.69 11.23 15.91; C122 -0.58 12.23 16.15; O123 0.57 11.58 16.68; H124 -1.96 10.73 16.85; H125 -1.37 10.47 15.19; H126 -2.58 11.73 15.52; H127 -0.34 12.75 15.22; H128 -0.89 12.99 16.88; Sb129 0.99 8.00 16.95; C130 -0.03 10.08 19.83; Si131 1.45 9.08 19.26; C132 2.88 10.28 19.08; C133 1.91 7.82 20.58; H134 -0.35 10.75 19.03; H135 0.27 10.69 20.69; H136 -0.87 9.45 20.14; H137 3.72 9.89 18.51; H138 3.25 10.55 20.08; H139 2.54 11.21 18.61; H140 2.86 7.33 20.35; H141 1.16 7.05 20.69; H142 2.03 8.33 21.54; C143 -2.39 7.12 16.19; Si144 -1.13 6.60 17.48; C145 -1.90 6.98 19.15; C146 -0.81 4.75 17.39; H147 -3.31 6.54 16.29; H148 -2.62 8.18 16.33; H149 -1.99 6.98 15.18; H150 -1.21 6.82 19.98; H151 -2.27 8.01 19.19; H152 -2.76 6.32 19.29; H153 -1.76 4.22 17.27; H154 -0.17 4.48 16.56; H155 -0.35 4.40 18.32; C156 2.95 5.46 15.32; Si157 2.88 6.24 17.02; C158 4.47 7.19 17.31; C159 2.74 4.86 18.29; H160 3.08 6.22 14.54; H161 3.79 4.77 15.26; H162 2.04 4.91 15.08; H163 5.33 6.52 17.15; H164 4.57 8.02 16.61; H165 4.54 7.58 18.33; H166 3.70 4.33 18.33; H167 1.98 4.14 18.00; H168 2.51 5.22 19.29", "the saddle": "O98 1.23 11.28 13.92; Sb112 2.28 11.12 15.56; O115 2.39 13.15 15.51; C121 -1.69 11.49 15.63; C122 -0.55 12.27 16.24; O123 0.49 11.35 16.68; H124 -2.19 10.86 16.36; H125 -1.31 10.85 14.83; H126 -2.42 12.18 15.20; H127 -0.10 12.94 15.51; H128 -0.86 12.87 17.10; Sb129 1.28 8.40 16.56; C130 -1.20 10.60 18.87; Si131 0.62 10.79 18.47; C132 1.26 12.48 19.02; C133 1.54 9.73 19.75; H134 -1.79 11.48 18.62; H135 -1.29 10.44 19.95; H136 -1.65 9.74 18.37; H137 2.35 12.52 18.91; H138 1.06 12.62 20.09; H139 0.86 13.33 18.47; H140 2.61 9.70 19.54; H141 1.18 8.70 19.75; H142 1.40 10.17 20.74; C143 -2.06 7.10 16.30; Si144 -0.51 6.72 17.29; C145 -0.94 6.81 19.12; C146 0.11 4.97 17.00; H147 -2.83 6.33 16.46; H148 -2.48 8.07 16.61; H149 -1.83 7.15 15.24; H150 -0.07 6.57 19.73; H151 -1.32 7.78 19.43; H152 -1.71 6.06 19.34; H153 -0.73 4.27 16.96; H154 0.68 4.88 16.08; H155 0.76 4.67 17.83; C156 3.81 5.80 16.04; Si157 3.42 7.17 17.26; C158 4.80 8.44 17.24; C159 3.34 6.42 18.98; H160 3.72 6.15 15.01; H161 4.83 5.45 16.19; H162 3.13 4.95 16.16; H163 5.77 7.97 17.44; H164 4.87 8.93 16.26; H165 4.65 9.22 17.99; H166 4.28 5.89 19.20; H167 2.53 5.69 19.07; H168 3.20 7.18 19.75", "the path's end": "O98 1.28 11.31 13.91; Sb112 2.22 11.15 15.62; O115 2.37 13.24 15.62; C121 -1.90 11.14 15.73; C122 -0.94 12.30 15.76; O123 0.20 11.99 16.62; H124 -2.23 10.88 16.74; H125 -1.43 10.27 15.28; H126 -2.78 11.40 15.14; H127 -0.54 12.52 14.77; H128 -1.42 13.21 16.14; Sb129 1.16 8.42 16.02; C130 -1.23 12.42 19.09; Si131 0.31 12.80 18.10; C132 0.42 14.64 17.86; C133 1.80 12.06 18.93; H134 -2.14 12.71 18.56; H135 -1.21 12.97 20.03; H136 -1.29 11.35 19.32; H137 1.25 14.92 17.20; H138 0.57 15.13 18.83; H139 -0.50 15.05 17.43; H140 2.74 12.30 18.44; H141 1.70 10.97 18.98; H142 1.87 12.43 19.96; C143 -2.30 7.39 16.27; Si144 -0.75 7.33 17.33; C145 -1.15 8.16 18.97; C146 -0.31 5.53 17.63; H147 -3.09 6.77 16.70; H148 -2.67 8.41 16.20; H149 -2.07 7.02 15.26; H150 -0.28 8.21 19.62; H151 -1.50 9.18 18.80; H152 -1.95 7.62 19.49; H153 -1.15 5.02 18.12; H154 -0.11 5.03 16.68; H155 0.56 5.42 18.27; C156 3.63 5.93 16.88; Si157 3.11 7.63 17.49; C158 4.57 8.80 17.31; C159 2.71 7.52 19.33; H160 3.95 5.98 15.83; H161 4.47 5.55 17.47; H162 2.82 5.20 16.94; H163 5.44 8.37 17.81; H164 4.83 8.95 16.26; H165 4.37 9.77 17.76; H166 3.59 7.13 19.87; H167 1.88 6.85 19.54; H168 2.47 8.50 19.74"}, "notes_on_the_results": {"doubts": ["The products apart lie below the path's end, so the surface or the molecule has rearranged, and the desorption energy is no plain binding energy."]}, "run_times": ["search for the lowest product with the learned potential PET-MAD and D3(BJ), 2 runs (137 to 168 atoms): 847 to 1,193 s each on 16 vCPUs (AMD EPYC).", "first guesses at the step's saddles with the learned potential PET-MAD and D3(BJ), 2 runs (137 to 168 atoms): 549 to 1,208 s each on 16 vCPUs (AMD EPYC).", "relaxations with a learned potential, and not DFT, 3 runs (128 to 168 atoms): 33 to 48 s each on one shared H100.", "checks of the proposed structures with the learned potential PET-MAD and D3(BJ), 3 runs (137 to 168 atoms): 57 to 432 s each on 8 vCPUs (AMD EPYC, Intel Xeon).", "r²SCAN+rVV10 relaxation in our DFT code, with the learned potential PET-MAD choosing the steps, 16 runs (112 to 168 atoms): 32 to 509 s each on 16 vCPUs (AMD EPYC, Intel Xeon).", "r²SCAN+rVV10 single point in our DFT code, with a search for lower electronic states, 19 runs (112 to 168 atoms): 43 to 233 s each on 16 vCPUs (AMD EPYC, AMD EPYC 9755, Intel Xeon, Intel Xeon 6975P-C).", "r²SCAN+rVV10 relaxation of a molecule in our DFT code, with the learned potential PET-MAD choosing the steps, 2 runs (25 to 40 atoms): 32 to 63 s each on 16 vCPUs (AMD EPYC, Intel Xeon).", "r²SCAN+rVV10 single point of a molecule in our DFT code, with a search for lower electronic states, 2 runs (25 to 40 atoms): 55 to 91 s each on 16 vCPUs (Intel Xeon, Intel Xeon Platinum 8488C).", "search for the step's paths with the learned potential PET-MAD and D3(BJ) (168 atoms): 7,030 s on 16 vCPUs (Intel Xeon).", "searches for saddles and their ends with a learned potential, and not DFT, 3 runs (168 atoms): 59 to 492 s each on one shared H100.", "turning groups about their bonds, with no energies: 4 s on 4 vCPUs (AMD EPYC).", "r²SCAN+rVV10 search for saddles and their ends in our DFT code, with the learned potential PET-MAD choosing the steps (168 atoms): 1,114 s on 16 vCPUs (AMD EPYC).", "r²SCAN+rVV10 relaxation of a molecule in our DFT code, with the learned potential PET-MAD choosing the steps (21 atoms): 36 s on 8 vCPUs (AMD EPYC).", "r²SCAN+rVV10 single point of a molecule in our DFT code, with a search for lower electronic states (21 atoms): 37 s on 8 vCPUs (AMD EPYC).", "rev-vdW-DF2 single point in our DFT code, with a search for lower electronic states, 2 runs (128 to 147 atoms): 80 to 92 s each on 16 vCPUs (AMD EPYC, Intel Xeon).", "RPBE single point in our DFT code, with a search for lower electronic states, 2 runs (128 to 147 atoms): 43 to 96 s each on 16 vCPUs (AMD EPYC, Intel Xeon).", "HSE06-D3(BJ) single point in our DFT code, with a search for lower electronic states, 2 runs (128 to 147 atoms): 401 to 512 s each on 16 vCPUs (Intel Xeon).", "ωB97M-V single point in our DFT code, with a search for lower electronic states, 2 runs (128 to 147 atoms): 691 to 783 s each on 16 vCPUs (AMD EPYC).", "rev-vdW-DF2 single point of a molecule in our DFT code, with a search for lower electronic states (40 atoms): 25 s on 16 vCPUs (AMD EPYC).", "RPBE single point of a molecule in our DFT code, with a search for lower electronic states (40 atoms): 51 s on 16 vCPUs (Intel Xeon).", "HSE06-D3(BJ) single point of a molecule in our DFT code, with a search for lower electronic states, 2 runs (21 to 40 atoms): 26 to 102 s each on 16 vCPUs (AMD EPYC).", "ωB97M-V single point of a molecule in our DFT code, with a search for lower electronic states, 2 runs (21 to 40 atoms): 83 to 185 s each on 16 vCPUs (AMD EPYC).", "rev-vdW-DF2 single point of a molecule in our DFT code, with a search for lower electronic states (21 atoms): 94 s on 8 vCPUs (Intel Xeon).", "RPBE single point of a molecule in our DFT code, with a search for lower electronic states (21 atoms): 56 s on 8 vCPUs (Intel Xeon).", "rev-vdW-DF2 single points on 4 structures in our DFT code, with a search for lower electronic states (168 atoms): 200 s on 16 vCPUs (AMD EPYC).", "RPBE single points on 4 structures in our DFT code, with a search for lower electronic states (168 atoms): 200 s on 16 vCPUs (Intel Xeon).", "HSE06-D3(BJ) single points on 4 structures in our DFT code, with a search for lower electronic states (168 atoms): 1,299 s on 16 vCPUs (AMD EPYC).", "ωB97M-V single points on 4 structures in our DFT code, with a search for lower electronic states (168 atoms): 3,208 s on 16 vCPUs (AMD EPYC).", "r²SCAN+rVV10 force constants by finite differences in our DFT code, 6 runs (40 to 168 atoms): 272 to 1,460 s each on 16 vCPUs (AMD EPYC, Intel Xeon).", "r²SCAN+rVV10 force constants by finite differences in our DFT code (21 atoms): 203 s on 8 vCPUs (AMD EPYC)."]}